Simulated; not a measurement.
{"formula": "ReGa4", "space_group": "Im-3m", "property": "optical response and colour of a metal", "method": {"name": "r²SCAN", "program": "dft", "known_error": "In our tests on 21 metals, its reflectance near 633 nm missed the measured one by 4 percentage points in the median, but by 19 to 28 in copper, TiN and AuAl₂, and in an earlier test by 38 in VN."}, "notes": ["The spectrum is that of independent particles, without local fields or spin–orbit coupling. The free electrons' damping isn't calculated, but taken as 0.1 eV. The transitions between bands are smeared by 0.1 eV, and their lifetimes, which would smooth peaks and dips, are left out.", "A reflectance is a flat surface's at normal incidence, and the colour is that of its mirror reflection in daylight. They and ε are means over polarisations. The film is free-standing and has that mean ε, and the sunlight is AM1.5G. The sphere is far smaller than the wavelength, and a value for a range is a mean over photon energy. The dip is the lowest clear local minimum from 390 to 750 nm, and its place is only rough.", "The lowest plasmon is taken as the first energy at which ε₁ rises through zero with an ε₂ under 2, or under 5 if that zero is sharp. The strongest peak of energy loss can lie far higher. Over 8 eV ε₁ often grazes zero, so the plasmon can be many eV wide, and another zero could have counted. Its energy hasn't been tested against measurement."], "values": {"unscreened_plasma_energy_of_free_electrons_eV": 4.1, "lowest_plasmon_eV": 14.68, "interband_onset_eV": null, "reflectance_percent": {"450 nm": 45, "550 nm": 37, "633 nm": 28, "650 nm": 26}, "permittivity_at_633_nm": {"ε1": 11, "ε2": 0.57}, "dip_in_reflectance": {"wavelength_nm": 400, "reflectance_percent": 40}, "interband_ε2": {"0.5 eV": 19, "0.75 eV": 16, "1 eV": 6.4, "1.25 eV": 4.2, "1.5 eV": 1.3, "2 eV": 0.44, "3 eV": 13, "5 eV": 25}, "colour_CIELAB": {"L*": 67, "a*": -7, "b*": -10, "C*": 12}, "sunlight_absorbed_by_an_opaque_piece_percent": 59, "daylight_through_a_10_nm_film_percent": 50, "absorption_of_a_small_sphere_in_water_um2_per_um3": {"400 to 700 nm": 5.3, "700 to 1350 nm": 13}, "mean_interband_ε2_from_800_to_2500_nm": 9.1}, "structure": {"cell": {"a": 5.752}, "sites": [["Re", "2a", 0, 0, 0], ["Ga", "8c", 0.25, 0.25, 0.25]], "relaxed_in": "r²SCAN", "starting_structure": "a calculated one, made by putting other elements into a structure from the Materials Project or the Crystallography Open Database and relaxing it with the learned potential PET-OMat"}, "ground_state": {"method": "r²SCAN", "program": "dft", "energy_above_hull_meV_per_atom": 0, "magnetic_order": "none"}, "notes_on_the_results": {"notes": ["The mean ε₁ first rises through zero at 1.43 eV, but with an ε₂ of 3.0 that is too damped to count as a plasmon. With such a loss a zero counts only if its width is under a fifth of its energy, and this one's width is 0.41 eV. The lowest zero that is sharp, or has little loss, is the plasmon at 14.68 eV.", "Up to 8 eV, the mean ε₂ of the transitions between bands has local peaks of 21 at 0.6 eV, 17 at 2.7 eV, 17 at 3.6 eV and 25 at 5.0 eV. It is already over 1 at 0.3 eV, the lowest energy that is looked at, so no onset is given. But it falls under 1 higher up. Counting only energies below 5 eV, it stays there longest from 1.52 eV, and that stretch ends at 2.12 eV. A clear window, in which it stays under 1 just above the plasmon, is looked for only where the plasmon lies under 5 eV.", "Between 0.5 and 5 eV, a small sphere of it in water absorbs with its most prominent peak at 1.29 eV, where its cross-section for each volume is 26 μm² per μm³ and ε is −1.8 + 4.8i. The sphere's plasmon needs ε₁ near −3.5 and a small ε₂."]}, "run_times": {"this_property": ["r²SCAN single point with independent-particle optics (5 atoms, 9×9×9 k-mesh, 70 bands, k·p interpolation between the k-points): 15 s on 4 vCPUs (AMD EPYC)."]}}